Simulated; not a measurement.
{"formula": "C7H6HgI2N2", "space_group": "P2_1/c", "property": "effective masses", "method": {"name": "r²SCAN+rVV10 without spin–orbit coupling or phonons, as the bare bands' conductivity masses, averaged over each edge's carriers at 300 K", "program": "The DFT code and BoltzTraP2 26.3.1", "known_error": "In our tests against HSE06 with spin–orbit coupling, r²SCAN's mean masses were 8% off for the electrons of 12 semiconductors and 13% off for the holes of nine, which were mostly too light."}, "notes": ["A carrier's mass is the harmonic mean over directions.", "The distance to the next band is the least at one k-point, among the states within 0.1 eV of the edge.", "Spin–orbit coupling splits a degenerate valence top, and can make the holes' density-of-states mass lighter.", "Values are capped at 50 mₑ. A heavier mass is only rough, and the interpolation's noise can make it far too light.", "Coordinates of k are in the reciprocal axes of the conventional cell.", "The remaining notes are on the crystal's structure and ground state.", "The gap in r²SCAN+rVV10 is typically 20 to 30% too narrow, by our tests."], "values": {"electron_mass_mₑ": 0.95, "electron_masses_by_direction_mₑ": {"along a": 0.49, "along b": 1.0, "normal to the ab plane": 8.1}, "electron_density_of_states_mass_mₑ": 1.3, "effective_density_of_conduction_states_at_300_K_per_cm3": 3.6e+19, "conduction_bottom_at": "Γ", "distance_to_the_next_conduction_band_eV": 0.0, "hole_mass_mₑ": 2.7, "hole_masses_by_direction_mₑ": {"along a": 1.0, "along b": 6.7, "normal to the ab plane": "over 50"}, "hole_density_of_states_mass_mₑ": 4.1, "effective_density_of_valence_states_at_300_K_per_cm3": 2.1e+20, "valence_top_at": "zone-boundary point k = (0.5, 0.5, 0)", "distance_to_the_next_valence_band_eV": 0.0}, "structure": {"cell": {"a": 4.401, "b": 13.037, "c": 18.463, "beta": 96.18}, "sites": [["Hg", "4e", 0.0857, 0.1886, 0.3724], ["C", "4e", 0.0503, 0.6554, 0.9565], ["C", "4e", 0.2292, 0.2339, 0.1119], ["C", "4e", 0.2858, 0.2242, 0.0387], ["C", "4e", 0.3735, 0.1725, 0.1667], ["C", "4e", 0.3657, 0.5894, 0.4275], ["C", "4e", 0.423, 0.6002, 0.3544], ["C", "4e", 0.4903, 0.1508, 0.018], ["N", "4e", 0.0144, 0.1892, 0.6124], ["N", "4e", 0.1086, 0.2045, 0.4977], ["H", "4e", 0.0814, 0.6641, 0.8432], ["H", "4e", 0.2144, 0.5954, 0.9714], ["H", "4e", 0.2033, 0.5318, 0.441], ["H", "4e", 0.3046, 0.5504, 0.3137], ["H", "4e", 0.329, 0.1807, 0.2229], ["H", "4e", 0.4651, 0.6423, 0.5384], ["I", "4e", 0.147, 0.6426, 0.6942], ["I", "4e", 0.4702, 0.5418, 0.139]], "relaxed_in": "r²SCAN+rVV10", "starting_structure": "a measured one from the Crystallography Open Database"}, "ground_state": {"method": "r²SCAN+rVV10", "program": "dft", "energy_above_hull_meV_per_atom": 185, "magnetic_order": "none"}, "notes_on_the_results": {"notes": ["Holes, whose edge lies at the zone-boundary point k = (0.5, 0.5, 0): 1.04 mₑ along a, 6.66 along b and 93 normal to the ab plane, with a harmonic mean of 2.67. Their density-of-states mass, with all bands and valleys, is 4.12 mₑ. Two bands meet at the edge, to within 5 meV."]}, "run_times": {"this_property": ["r²SCAN+rVV10 single point with band energies, 6 runs (72 atoms, 10 k-points): from 27 s (bands at 22 k-points) to 2.1 min (bands at 320 k-points) on 16 vCPUs (Intel Xeon), summing to 9.2 min.", "BoltzTraP2, band interpolation and Boltzmann transport (72 atoms, 12 bands, 409 irreducible k-points): 8 s on 4 vCPUs (AMD EPYC).", "Together these used 2.5 vCPU-hours."]}}